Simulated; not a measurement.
{"material": "Ti₅Sn₃ on Ge(111)", "family": "metallic compounds on silicon and germanium", "design": {"semiconductor": "Ge", "face": "(111)", "contact": "Ti5Sn3"}, "name": "Ti₅Sn₃ on Ge(111)", "semiconductor": "Ge", "semiconductor_face": "(111)", "contact": "Ti5Sn3", "contact_structure": "relaxed from COD 1541129", "contact_space_group": "P6_3/mcm", "spin": "none, so any magnetic order is left out", "terminating_element": null, "segregated_element": null, "method": "Periodic cells of alternating semiconductor and contact, each with two interfaces and its own orientation of the contact, which takes the strain. The learned potential PET-MAD chose each cell's endings and arrangement. Our DFT code then relaxed all but the semiconductor's middle in r²SCAN (PAW, 480 eV). A barrier joins r²SCAN's Fermi level to the bulk's HSE06 band edges through the electrostatic potential in that middle, with spin–orbit coupling in the valence edge. It and the interface energy are means of the cell's two interfaces. The interface energy is against the bulk semiconductor and the strained contact, whose strain energy is the learned potential's, at the chemical potentials given, which are in the middle of any range that is left free, and against the pure element for any added atoms. That with no reservoir has each cell at the potentials that favour it least, of those that the two crystals allow. A relaxation has settled once its forces are under 0.12 eV/Å and the next step promises under 0.03 eV, or once they are under 0.35 eV/Å and two steps have gained under 0.03 eV.", "check_against_measurements": {"summary": "This method failed its comparison with measurements on such contacts. Against published barriers of 12 compound contacts on Si and Ge, half of them sputtered nitrides and most with one reading, it was 0.30 eV off (root mean square). The difference between two contacts was 0.36 eV off, which is worse than the 0.26 eV of predicting none, and had the right sign in only 7 of 18 pairs that differ by 0.2 eV or more. Three of the nitrides, including the worst miss, had an amorphous layer at the interface, which the calculation lacks, but it fails without them too. SiGe and interface energies are unchecked. So these values are this method's, and aren't known to be a real contact's.", "properties": {}}, "known_limit": "In the comparison with measurements, six of the seven contacts on Ge whose electron barriers were calculated under 0.35 eV measure 0.49 to 0.60 eV. So a low calculated electron barrier on Ge, or a high one for holes, is probably not a real contact's.", "notes": ["every interface is clean and at 0 K; the search lets the outer 3 to 4 Å of each crystal mix, which for a reactive metal can take up most or all of the contact, as that may be only 11 Å thick", "the search is short and can miss the lowest arrangement, and the barriers have no image lowering or band bending", "the k-mesh is shifted to leave out the zone's centre, so states at a band's very edge aren't sampled; a negative barrier means that the Fermi level lies in the band, and its size is rough", "VASP supplied the band edges' small steps from the k-mesh to the true extrema, and the spin–orbit shift"], "caution": "Some of these results are doubtful; see the notes after them.", "electron_barrier_eV": 0.66, "hole_barrier_eV": -0.01, "hse06_band_gap_eV": 0.65, "interface_energy_J_per_m2": 0.28, "interface_energy_with_no_reservoir_J_per_m2": 0.61, "values_are": "means over the cells", "cells_without_a_result": 0, "barrier_standard_error_eV": 0.14, "barrier_standard_error_is": "from the 0.14 eV by which such a contact's cells usually scatter", "chemical_potentials_against_the_elements_eV": {"Ge": 0.0, "Ti": -0.36, "Sn": -0.59}, "cells": [{"contact_face": "(0001)", "contact_strains_percent": [-0.1, -0.1], "area_angstrom2": 55.8, "formula": "Ge57Sn16Ti33", "electron_barrier_eV": 0.66, "hole_barrier_eV": -0.01, "interface_energy_J_per_m2": 0.28, "depth_of_the_deepest_atom_whose_bonding_differs_from_the_bulks_angstrom": 4.1, "k_mesh": [4, 4, 1], "largest_force_eV_per_angstrom": 0.06, "relaxation_settled": true, "thickest_mixed_layer_angstrom": 2.4, "contact_atoms": 49, "contact_atoms_over_3.6_angstrom_from_the_semiconductors": 26, "structure_from_the_learned_potential": {"lattice_angstrom": [[8.027, 0.0, 0.0], [-4.013, 6.951, 0.0], [-3.068, 3.379, 39.493]], "species": ["Ti", "Ti", "Ti", "Ti", "Ti", "Ge", "Sn", "Sn", "Ti", "Ti", "Ge", "Ge", "Ge", "Ti", "Ge", "Ge", "Ge", "Ge", "Ge", "Ge", "Ge", "Ge", "Ge", "Ge", "Ge", "Ge", "Ge", "Ge", "Ge", "Ge", "Ge", "Ge", "Ge", "Ge", "Ge", "Ge", "Ge", "Ge", "Ge", "Ge", "Ge", "Ge", "Ge", "Ge", "Ge", "Ge", "Ge", "Ge", "Ge", "Ge", "Ge", "Ge", "Ge", "Ge", "Ge", "Ge", "Ge", "Ge", "Ge", "Ge", "Ge", "Ge", "Ge", "Ge", "Ge", "Ge", "Ti", "Ti", "Sn", "Sn", "Ge", "Ti", "Ti", "Ti", "Ti", "Ti", "Sn", "Sn", "Sn", "Ti", "Ti", "Ti", "Ti", "Ti", "Sn", "Sn", "Sn", "Ti", "Ti", "Ti", "Ti", "Ti", "Sn", "Sn", "Sn", "Ti", "Ti", "Ti", "Ti", "Ti", "Sn", "Sn", "Sn", "Ti", "Ti", "Ti"], "cartesian_positions_angstrom": [[5.033, 3.663, -14.203], [0.847, 1.461, -14.195], [1.708, 4.362, -13.038], [5.995, 0.934, -13.145], [-0.894, 5.87, -13.134], [-0.681, 3.249, -12.834], [4.062, 5.984, -12.9], [3.334, 1.752, -12.817], [5.146, 3.669, -11.415], [0.644, 1.39, -11.36], [1.146, 6.516, -11.265], [2.486, 3.476, -10.766], [-1.905, 6.283, -10.746], [-0.078, 4.48, -10.423], [5.934, 3.374, -8.834], [0.051, 0.109, -8.898], [0.04, 6.862, -8.739], [2.067, 3.46, -8.402], [6.052, 1.117, -7.817], [4.097, 4.759, -7.822], [2.031, 1.078, -7.771], [-0.081, 4.55, -7.758], [2.007, 1.158, -5.325], [0.0, 4.634, -5.325], [6.02, 1.158, -5.325], [4.013, 4.634, -5.325], [4.013, 2.317, -4.506], [2.007, 5.793, -4.506], [0.0, 2.317, -4.506], [-2.007, 5.793, -4.506], [4.013, 2.317, -2.048], [2.007, 5.793, -2.048], [0.0, 2.317, -2.048], [-2.007, 5.793, -2.048], [-2.007, 3.476, -1.229], [-4.013, 6.951, -1.229], [2.007, 3.476, -1.229], [0.0, 6.951, -1.229], [6.02, 3.476, 1.229], [4.013, 6.951, 1.229], [2.007, 3.476, 1.229], [0.0, 6.951, 1.229], [0.0, 4.634, 2.048], [2.007, 1.158, 2.048], [4.013, 4.634, 2.048], [6.02, 1.158, 2.048], [0.0, 4.634, 4.506], [2.007, 1.158, 4.506], [4.013, 4.634, 4.506], [6.02, 1.158, 4.506], [2.007, 5.793, 5.325], [4.013, 2.317, 5.325], [-2.007, 5.793, 5.325], [0.0, 2.317, 5.325], [-0.097, 2.303, 7.778], [3.967, 2.266, 7.798], [-1.897, 5.858, 7.837], [1.951, 5.731, 7.794], [8.012, -0.042, 8.471], [-2.076, 3.516, 8.652], [1.9, 3.369, 8.709], [4.138, 0.017, 8.952], [0.624, 4.687, 10.689], [5.157, 2.544, 10.788], [0.401, 0.049, 10.83], [1.968, 2.548, 11.221], [-1.855, 4.916, 11.442], [5.675, 0.069, 11.402], [3.578, 5.207, 12.877], [-1.151, 2.451, 12.957], [-0.443, 6.691, 13.069], [3.896, 2.383, 13.027], [0.994, 4.23, 13.162], [1.18, 0.802, 13.09], [-1.984, 4.876, 14.256], [5.9, 0.122, 14.26], [-3.665, 6.695, 15.658], [0.375, 5.232, 15.767], [5.142, 2.512, 15.63], [2.909, 4.153, 15.651], [0.04, 2.498, 15.732], [2.936, 0.804, 15.607], [-2.086, 4.812, 17.04], [5.956, 0.222, 17.042], [3.492, 5.234, 18.369], [-1.216, 2.512, 18.432], [-0.524, 6.745, 18.402], [0.938, 0.812, 18.411], [0.946, 4.206, 18.455], [3.896, 2.517, 18.358], [5.928, 0.17, 19.768], [-2.114, 4.834, 19.768], [-3.682, 6.743, 21.15], [0.325, 5.222, 21.141], [5.032, 2.501, 21.11], [2.878, 4.208, 21.051], [-0.069, 2.507, 21.174], [2.882, 0.798, 21.156], [-2.106, 4.803, 22.49], [5.879, 0.189, 22.49], [3.444, 5.189, 23.735], [-1.345, 2.48, 23.872], [-0.534, 6.656, 23.893], [0.866, 0.734, 24.014], [0.907, 4.113, 23.86], [3.744, 2.46, 23.824]]}, "structure_relaxed_in_r2scan": {"lattice_angstrom": [[8.027, 0.0, 0.0], [-4.013, 6.951, 0.0], [-3.078, 3.454, 39.517]], "species": ["Ti", "Ti", "Ti", "Ti", "Ti", "Ge", "Sn", "Sn", "Ti", "Ti", "Ge", "Ge", "Ge", "Ti", "Ge", "Ge", "Ge", "Ge", "Ge", "Ge", "Ge", "Ge", "Ge", "Ge", "Ge", "Ge", "Ge", "Ge", "Ge", "Ge", "Ge", "Ge", "Ge", "Ge", "Ge", "Ge", "Ge", "Ge", "Ge", "Ge", "Ge", "Ge", "Ge", "Ge", "Ge", "Ge", "Ge", "Ge", "Ge", "Ge", "Ge", "Ge", "Ge", "Ge", "Ge", "Ge", "Ge", "Ge", "Ge", "Ge", "Ge", "Ge", "Ge", "Ge", "Ge", "Ge", "Ti", "Ti", "Sn", "Sn", "Ge", "Ti", "Ti", "Ti", "Ti", "Ti", "Sn", "Sn", "Sn", "Ti", "Ti", "Ti", "Ti", "Ti", "Sn", "Sn", "Sn", "Ti", "Ti", "Ti", "Ti", "Ti", "Sn", "Sn", "Sn", "Ti", "Ti", "Ti", "Ti", "Ti", "Sn", "Sn", "Sn", "Ti", "Ti", "Ti"], "cartesian_positions_angstrom": [[5.066, 3.614, -14.22], [0.864, 1.41, -14.237], [1.721, 4.288, -13.117], [6.025, 0.894, -13.186], [-0.829, 5.799, -13.165], [-0.645, 3.194, -12.82], [4.079, 5.928, -12.898], [3.347, 1.7, -12.838], [5.143, 3.653, -11.451], [0.713, 1.349, -11.408], [1.234, 6.403, -11.316], [2.515, 3.524, -10.768], [-1.788, 6.308, -10.765], [-0.063, 4.446, -10.428], [5.894, 3.407, -8.834], [0.028, 0.136, -8.918], [-0.004, 6.829, -8.713], [2.066, 3.471, -8.393], [6.028, 1.128, -7.838], [4.078, 4.791, -7.809], [2.007, 1.093, -7.761], [-0.112, 4.533, -7.75], [2.007, 1.158, -5.325], [0.0, 4.634, -5.325], [6.02, 1.158, -5.325], [4.013, 4.634, -5.325], [4.013, 2.317, -4.506], [2.007, 5.793, -4.506], [0.0, 2.317, -4.506], [-2.007, 5.793, -4.506], [4.013, 2.317, -2.048], [2.007, 5.793, -2.048], [0.0, 2.317, -2.048], [-2.007, 5.793, -2.048], [-2.007, 3.476, -1.229], [-4.013, 6.951, -1.229], [2.007, 3.476, -1.229], [0.0, 6.951, -1.229], [6.02, 3.476, 1.229], [4.013, 6.951, 1.229], [2.007, 3.476, 1.229], [0.0, 6.951, 1.229], [0.0, 4.634, 2.048], [2.007, 1.158, 2.048], [4.013, 4.634, 2.048], [6.02, 1.158, 2.048], [0.0, 4.634, 4.506], [2.007, 1.158, 4.506], [4.013, 4.634, 4.506], [6.02, 1.158, 4.506], [2.007, 5.793, 5.325], [4.013, 2.317, 5.325], [-2.007, 5.793, 5.325], [0.0, 2.317, 5.325], [-0.075, 2.288, 7.776], [4.007, 2.26, 7.772], [-1.836, 5.86, 7.837], [1.985, 5.695, 7.792], [8.054, -0.067, 8.443], [-2.05, 3.519, 8.671], [1.942, 3.34, 8.702], [4.206, 0.034, 8.916], [0.482, 4.719, 10.726], [5.076, 2.515, 10.795], [0.311, 0.24, 10.81], [1.897, 2.58, 11.239], [-1.978, 4.913, 11.484], [5.647, 0.082, 11.43], [3.531, 5.208, 12.962], [-1.19, 2.439, 12.971], [-0.502, 6.706, 13.049], [3.859, 2.388, 13.067], [0.925, 4.294, 13.177], [1.11, 0.753, 13.089], [-1.999, 4.856, 14.277], [5.857, 0.126, 14.294], [-3.689, 6.688, 15.674], [0.348, 5.232, 15.784], [5.111, 2.511, 15.651], [2.868, 4.124, 15.746], [0.002, 2.495, 15.732], [2.918, 0.796, 15.643], [-2.109, 4.812, 17.06], [5.936, 0.215, 17.065], [3.488, 5.244, 18.42], [-1.226, 2.515, 18.437], [-0.535, 6.744, 18.408], [0.948, 0.844, 18.4], [0.94, 4.197, 18.437], [3.88, 2.51, 18.362], [5.916, 0.191, 19.777], [-2.099, 4.839, 19.783], [-3.68, 6.745, 21.149], [0.338, 5.232, 21.135], [5.038, 2.515, 21.114], [2.864, 4.175, 21.109], [-0.072, 2.518, 21.172], [2.892, 0.809, 21.146], [-2.091, 4.812, 22.488], [5.892, 0.208, 22.488], [3.46, 5.217, 23.736], [-1.307, 2.497, 23.881], [-0.525, 6.693, 23.877], [0.884, 0.755, 23.992], [0.914, 4.148, 23.842], [3.8, 2.485, 23.822]]}}], "notes_on_the_results": {"notes": ["at hole barriers under 0.02 eV the Fermi level is inside r²SCAN's own valence band, whose holes may hold the barrier up", "in its cell the two crystals have mixed, so the interface isn't abrupt: the barrier there is that of the mixed layer found, and not of the contact's own crystal and face, and the interface energy includes the heat of that reaction, as far as this thin cell and short search let it go", "the search could add or remove atoms at the chemical potentials given, as if from a reservoir, and the interface energy includes what that gained; had the two crystals been their only source, with pure elements left over, the same cells would give 0.61 J/m², or less if those elements reacted in turn"]}, "run_times": ["structure search with the learned potential PET-MAD (106 atoms): 542 s on 16 vCPUs (AMD EPYC).", "r²SCAN relaxation in our DFT code (106 atoms): 100 s on 16 vCPUs (AMD EPYC).", "r²SCAN single point in our DFT code (106 atoms): 549 s on 16 vCPUs (Intel Xeon)."]}